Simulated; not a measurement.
{"formula": "ScIr2Ga", "space_group": "P4/mmm", "property": "orbital make-up of the electronic states", "method": {"name": "r²SCAN, with Löwdin's projections of the states", "program": "our DFT code", "known_error": "In our tests on 61 crystals, our DFT code and VASP agreed within 0.05 eV on a centre and 1 point on a share nine times in ten, but another choice of orbitals often changes a share by 10 to 60% of itself, and typically moves a centre by 0.1 eV, or by 0.3 for an early metal's d and 0.7 for a metal's p."}, "notes": ["Our DFT code projects the states on free atoms' orbitals, made orthogonal by Löwdin's method, and our own script averages over energy, so counts and shares are approximate.", "A shell's centre is the mean energy of the middle 80% of its filled states, over all its element's atoms, and its marks are the means around their 10% and 90% points. Its count includes its share of the bonds, so a formally empty shell has one too.", "Energies are from the Fermi level, and states are counted down to −12 eV, or −17 for Sc 3d, Ga 4s and Ga 4p. A shell may have gaps between its marks, so its centre is a mean and needn't be a level. Weight in a distant band can pull a mark far out, and the centre too.", "Densities of states are of both spins, and are converged to about 5%, except beside narrow peaks and in dips. Those at the Fermi level are averaged over about 0.1 eV, so beside a steep edge they take in its tail.", "The rest of the states lies in shells that aren't named, such as most elements' outer s, or in no orbital, as between the atoms. Most metals' empty p shells aren't projected on, so their neighbours' counts and shares take in part of that weight.", "The d shell of Sc is wide enough to take in part of the neighbours' states, so its weight in the filled states and at the Fermi level can be too high.", "These states are calculated without spin–orbit coupling, which would split Ir 5d."], "structure": {"cell": {"a": 4.223, "c": 3.37}, "sites": [["Sc", "1a", 0, 0, 0], ["Ir", "2e", 0, 0.5, 0.5], ["Ga", "1c", 0.5, 0.5, 0]], "relaxed_in": "r²SCAN", "starting_structure": "a calculated one from the Alexandria database"}, "values": {"filled_shells": {"Sc 3d": {"electrons_per_atom": 1.9, "centre_eV": -3.33, "lower_mark_eV": -6.0, "upper_mark_eV": -1.1}, "Ir 5d": {"electrons_per_atom": 8.1, "centre_eV": -3.02, "lower_mark_eV": -5.0, "upper_mark_eV": -1.3}, "Ga 4s": {"electrons_per_atom": 1.1, "centre_eV": -7.99, "lower_mark_eV": -9.6, "upper_mark_eV": -4.4}, "Ga 4p": {"electrons_per_atom": 2.4, "centre_eV": -4.17, "lower_mark_eV": -7.0, "upper_mark_eV": -1.3}}, "states_at_the_fermi_level_per_eV_per_atom": 0.17, "mean_states_per_eV_per_atom_in_ranges_from_the_fermi_level": {"−1.5 to 0 eV": 0.52, "−0.3 to 0 eV": 0.12, "0 to 0.3 eV": 0.22, "0 to 1.5 eV": 0.32}, "shares_at_the_fermi_level_percent": {"Ir 5d": 48, "Ga 4p": 13, "Sc 3d": 12, "Ga 4s": 5, "the rest": 22}, "states_at_the_fermi_level_per_eV_per_atom_of_its_element": {"Sc 3d": 0.08, "Ir 5d": 0.16, "Ga 4s": 0.036, "Ga 4p": 0.09}}, "ground_state": {"method": "r²SCAN", "program": "our DFT code", "energy_above_hull_meV_per_atom": 11, "magnetic_order": "none"}, "notes_on_the_results": {"notes": ["Within 1.5 eV of the Fermi level the density of states, per eV and atom and averaged over about 0.1 eV, is highest (1.09) at the lower end of that range. Within 1.5 eV of the Fermi level it is lowest (0.12) at −0.15 eV.", "The remaining notes are on the crystal's structure and ground state.", "The crystal lies 11 meV per atom above another structure of this formula, one from the Materials Project in space group Fm-3m."]}, "run_times": {"this_property": ["Our DFT code, r²SCAN single point with density of states (4 atoms, 891 k-points, 4,864-point k-mesh for the density of states): 19 s on 4 vCPUs (AMD EPYC)."]}}